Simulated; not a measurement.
{"formula": "HfO2", "space_group": "Pca2_1", "property": "point defect", "of": {"defect": "S on O's site", "site": ["O", "4a", 0.133, 0.43, 0.3602]}, "method": {"name": "DD-RSH-CAM supercell at one k-point, with the atoms relaxed from where r²SCAN left them after a search in PBEsol, and corrected for its size, with r²SCAN's changes of energy in a larger supercell of 192 atoms", "program": "VASP 6.6.1, with our DFT code for the band gap and the permittivities, and pydefect 0.10.1 for the correction", "known_error": "This sort of defect wasn't checked systematically, but donors' levels deeper than 0.1 eV were 0.4 eV from measured ones on average, and anion vacancies' 0.2 eV; those tests had no larger supercell and no relaxation in the hybrid."}, "notes": ["No charge more positive than +4 was calculated, though it may reach one, so a level may be missing. An electron that might trap itself beside it wasn't sought. Only the nearest neighbours are listed, so longer bonds may be left out. An element's sites are numbered in the order in which the structure lists them.", "The remaining notes are on the crystal's structure and ground state.", "The gap in r²SCAN is typically 20 to 30% too narrow, by our tests."], "caution": "Some of these results are doubtful; see the notes after them.", "structure": {"cell": {"a": 5.247, "b": 5.031, "c": 5.06}, "sites": [["Hf", "4a", 0.0325, 0.233, 0], ["O", "4a", 0.133, 0.43, 0.3602], ["O", "4a", 0.2321, 0.9611, 0.7499]], "relaxed_in": "r²SCAN", "starting_structure": "a calculated one from the Materials Project"}, "values": {"host_band_gap_eV": 7.19, "stable_charges": null, "transition_levels": [{"charges": "+4/+2", "above_valence_band_eV": 1.92, "below_conduction_band_eV": 5.26}, {"charges": "+2/0", "above_valence_band_eV": 2.71, "below_conduction_band_eV": 4.48}, {"charges": "0/-2", "above_valence_band_eV": null, "below_conduction_band_eV": null}, {"charges": "-2/-4", "above_valence_band_eV": null, "below_conduction_band_eV": null}]}, "ground_state": {"method": "r²SCAN", "program": "our DFT code", "energy_above_hull_meV_per_atom": 20, "magnetic_order": "none"}, "notes_on_the_results": {"notes": ["Charges from +4 to −4 were calculated, in a supercell of 96 atoms whose images lie 10.5 Å apart. There, at one mean-value k-point, away from Γ, VASP relaxed 114 defect structures with PBEsol, and then, with r²SCAN, the best at each charge that the defect held. A relaxation stops, often at its first step in the second functional, once it is predicted to gain under 4 meV more in the first or 8 meV in the second, and that gain is counted. One that runs out of steps may have up to 50 meV left. The size correction (after Kumagai and Oba) uses a static permittivity of 19 to 24 by axis. Each of two sites of O had its own search through the charges. The numbers here are for the site O1, on which the defect costs least in r²SCAN, to within 0.1 eV, in mid-gap.", "VASP then relaxed the perfect cell and nine of the defect's structures in DD-RSH-CAM, on the same lattice. The perfect cell's atoms moved by up to 0.05 Å, which gained 0.15 eV, and the defect's structures were given the same moves beforehand. The valence-band top is the perfect cell's highest level, moved by r²SCAN's step from its k-point to the true top. The gap of 7.19 eV is DD-RSH-CAM's by our DFT code on r²SCAN's structure, plus the 0.07 eV by which relaxing widened it at the cell's k-point. These values leave out spin–orbit coupling, which narrows the ground state's gap by 0.05 eV. DD-RSH-CAM's share of exact exchange falls from 100% at short range to 21% at long range, which is the inverse of the crystal's electronic permittivity, and is half way between at 0.3 Å. Where a band edge is made of d levels whose shell isn't full, DD-RSH-CAM's gap can be far too wide: by 1 to 3 eV in the monoxides from MnO to NiO (Liu et al., 2020, J. Phys.: Condens. Matter 32, 015502). In our tests it is 0.7 eV too wide in TiO₂, whose shell is empty, and in LiCoO₂, whose cobalt has no moment, it is 6.5 eV where HSE06 gives 4.2.", "The study in r²SCAN has these doubts. At a charge of −2, but for the move of the conduction-band bottom to HSE06's, electrons are bound hardly more deeply than in the perfect crystal, if at all, and may lie on the host. So that charge isn't counted. At a charge of −4, but for the move of the conduction-band bottom to HSE06's, electrons are bound hardly more deeply than in the perfect crystal, if at all, and may lie on the host. So that charge isn't counted. Whether a charge more negative than 0 is stable isn't known, since that turns on an energy that this method can't give. The hybrid started only from its structures, so a level beside a charge of −2 and −4 isn't settled here either.", "With r²SCAN, VASP also relaxed the states that are stable or nearly so in a larger supercell, of 192 atoms whose images lie 14.3 Å apart, and corrected them likewise. That changed their energies by +0.22 eV at +4, 0.00 eV at +3, −0.04 eV at +2, +0.01 eV at +1, +0.01 eV at 0, +0.01 eV at −1, +0.05 eV at −2, +0.01 eV at −3 and +0.18 eV at −4. DD-RSH-CAM wasn't run in that cell, and its energies at those charges are given the same changes. A still larger cell might move a level by up to as much again, either way.", "As the Fermi level rises through the gap, the defect's charge seems to go from +4 to +2, then 0, then −2, then −4. (+4/+2) lies 1.92 eV above the valence-band top and 5.26 eV below the conduction-band bottom. It takes more than one electron at once (negative U), and there the charge +3 lies 0.81 eV higher. (+2/0) lies 2.71 eV above the valence-band top and 4.48 eV below the conduction-band bottom. It takes more than one electron at once (negative U), and there the charge +1 lies 0.53 eV higher. (0/−2) isn't settled, and came out 6.11 eV above the valence-band top and 1.07 eV below the conduction-band bottom. It takes more than one electron at once (negative U), and there the charge −1 lies 0.17 eV higher. (−2/−4) isn't settled, and came out 6.46 eV above the valence-band top and 0.72 eV below the conduction-band bottom. It takes more than one electron at once, but there the charge −3 lies 0.07 eV higher, so near that a negative U isn't shown.", "Counting from the valence-band top, the study from r²SCAN's energies, in HSE06's gap of 6.1 eV, has (+4/+2) at 1.09 eV; (+2/0) at 1.83 eV; (0/−2) at 5.38 eV; (−2/−4) at 5.72 eV. That puts (+4/+2) 4.99 eV, (+2/0) 4.25 eV, (0/−2) 0.70 eV and (−2/−4) 0.36 eV below HSE06's conduction-band bottom. Not all of that study's levels are settled.", "At a charge of 0, it has 3 Hf at 2.34 to 2.45 Å and 5 O at 2.59 to 2.84 Å, where O had 3 Hf at 2.03 to 2.14 Å and 5 O at 2.52 to 2.98 Å, and lies 0.4 Å off the site. At a charge of −2, it has 3 Hf at 2.38 to 2.47 Å and 6 O at 2.65 to 2.91 Å, where O had 3 Hf at 2.03 to 2.14 Å and 6 O at 2.52 to 2.98 Å, and lies 0.3 Å off the site. At a charge of +2, it has 1 O at 1.65 Å, where O had 3 Hf at 2.03 to 2.14 Å (of which 3 Hf are now 2.41 to 2.51 Å away), and one O atom has moved 0.9 Å towards the defect's site. At a charge of −4, it has 3 Hf at 2.40 to 2.53 Å and 5 O at 2.65 to 2.89 Å, where O had 3 Hf at 2.03 to 2.14 Å and 5 O at 2.52 to 2.98 Å, and lies 0.4 Å off the site. At a charge of +4, it has 2 O at 1.57 Å, where O had 3 Hf at 2.03 to 2.14 Å (of which 3 Hf are now 2.39 to 3.63 Å away), and lies 1.4 Å off the site.", "The defect's own relaxation in DD-RSH-CAM gained 0.15 eV at +4, 0.25 eV at +3, 0.08 eV at +2, 0.06 eV at +1, 0.04 eV at 0, 0.05 eV at −1, 0.09 eV at −2, 0.15 eV at −3 and 0.13 eV at −4.", "The following capture's numbers are only for information, and aren't settled, since one of its two states isn't counted as stable. At a charge of −2 the defect can capture a hole from the valence-band top, which frees 5.94 eV. The atoms then move, by 5.4 amu^½ Å in mass-weighted distance, and give 1.13 eV to phonons, so the emission peaks at 4.81 eV. Of that relaxation, 0.23 eV is the correction for the cell's size, mostly for the ions' polarisation beyond it. The motion and its forces are only those within the cell. By the forces that set off that motion, the phonons' mean energy is 52 meV, and so the Huang–Rhys factor is 22. That makes the band 0.57 eV wide at half its height in the cold, and 0.65 eV at 300 K. The two states' parabolas cross 5.1 eV up, which is the classical barrier to capture without light. Any error in DD-RSH-CAM's gap passes into these energies. This capture is at the level (−1/−2), 5.94 eV above the valence-band top and 1.25 eV below the conduction-band bottom. That isn't among the levels above, since the state at a charge of −1 misses being stable by 0.17 eV where it comes nearest. In that state, with one unpaired electron and 76% of the atoms' spin on three Hf, it has 3 Hf at 2.37 to 2.46 Å and 5 O at 2.62 to 2.85 Å, where O had 3 Hf at 2.03 to 2.14 Å and 5 O at 2.52 to 2.98 Å, and lies 0.4 Å off the site.", "The levels on the other site are only for information, and are from r²SCAN's energies in the first supercell, counted from HSE06's valence-band top. On O2 it costs 0.63 eV more in mid-gap, and has (+4/+2) at 1.63 eV; (+2/0) at 1.84 eV; (0/−2) at 5.24 eV; (−2/−4) at 5.44 eV.", "The remaining notes are on the crystal's structure and ground state.", "The crystal lies 20 meV per atom above another structure of this formula, a measured one (COD 1528988) in space group P2_1/c."]}, "run_times": {"this_property": ["Our DFT code, r²SCAN DFPT permittivity and Born charges with their ground state (12 atoms, 96 k-points, further k-points of its own for the field's response): 10 s on 16 vCPUs (AMD EPYC).", "Our DFT code, RPA@r²SCAN dielectric matrix at one q-point with its ground state (12 atoms, 4 k-points, 1,199 empty bands, 150 eV screening cutoff): 20 s on 16 vCPUs (AMD EPYC).", "Our DFT code, DD-RSH-CAM single point (12 atoms, 36 k-points): 30 s on 16 vCPUs (AMD EPYC).", "Our DFT code, DD-RSH-CAM's screened stand-in single point with band energies (12 atoms, 36 k-points, bands at 10 k-points): 87 s on 16 vCPUs (AMD EPYC).", "Our DFT code, r²SCAN single point (12 atoms, 96 k-points): 13 s on 4 vCPUs (AMD EPYC).", "Our DFT code, HSE06 single point with band energies (12 atoms, 36 k-points, bands at 10 k-points): 60 s on 16 vCPUs (AMD EPYC).", "Our DFT code, r²SCAN single point with band energies (12 atoms, 128 k-points, bands at 4 k-points): 17 s on 4 vCPUs (AMD EPYC).", "Our DFT code, r²SCAN DFPT Γ-point phonons, permittivity and Born charges with their ground state (12 atoms, 96 k-points, further k-points of its own for the field's response): 32 s on 16 vCPUs (AMD EPYC).", "pydefect, finite-size charge corrections, 153 runs: 1 to 6 s each on 4 vCPUs, summing to 5.3 min.", "Its runs, timed or not, include those on the perfect crystal, and the semilocal search for the defect's structures."]}}